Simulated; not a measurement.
{"formula": "Y(CN2)F", "space_group": "P2_1/m", "property": "Seebeck coefficient against doping and temperature", "of": {"carriers": "holes"}, "method": {"name": "Boltzmann equation at a constant relaxation time, on r²SCAN's bands with spin–orbit coupling", "program": "The DFT code and BoltzTraP2 26.3.1", "known_error": "In our only tests with gaps over 1 eV in r²SCAN, on three oxides and TiCoSb, whose gaps reach 2.2 eV, it fell short of all 14 measured coefficients, typically by a third."}, "notes": ["BoltzTraP2 interpolated the bands from 434 k-points that symmetry leaves distinct, and misses further points near the edges by about 1 meV.", "Each mass is that of one parabolic band with as many holes and the same conductivity or Seebeck coefficient.", "While one sign of carrier conducts, the coefficient depends on how the relaxation time changes with energy, and not on its length. The second set of values has scattering in proportion to the density of states, which in doped crystals missed measurements by more, nearly always falling short, and sometimes had the wrong sign.", "Doping only moves the Fermi level in the static crystal's bands, which is crude at 10²¹ per cm³. Phonon drag and polarons are left out, and whether the crystal can be so doped or so heated isn't calculated.", "The remaining notes are on the crystal's structure and ground state.", "The gap in r²SCAN is typically 20 to 30% too narrow, by our tests."], "caution": "Some of these results are doubtful; see the notes after them.", "values": {"net_doping_per_cm3": [1e+18, 1e+19, 1e+20, 1e+21], "seebeck_coefficient_microvolt_per_K": {"300 K": [572, 374, 181, 80], "600 K": [684, 486, 293, 142], "900 K": [754, 556, 360, 183]}, "seebeck_coefficient_with_scattering_by_density_of_states_microvolt_per_K": {"300 K": [539, 340, 140, -4], "600 K": [609, 411, 214, 58], "900 K": [672, 473, 277, 109]}, "seebeck_coefficient_by_axis_microvolt_per_K": {"best conducting": {"300 K": [577, 379, 188, 85], "600 K": [692, 494, 301, 144], "900 K": [758, 560, 364, 183]}, "second": {"300 K": [560, 361, 164, 59], "600 K": [660, 462, 269, 133], "900 K": [741, 543, 348, 183]}, "third": {"300 K": [793, 595, 396, 113], "600 K": [778, 579, 376, 147], "900 K": [782, 584, 384, 174]}}, "conductivity_over_relaxation_time_1e18_per_ohm_m_s": {"300 K": [0.03, 0.3, 2.9, 18], "600 K": [0.022, 0.22, 2.1, 17], "900 K": [0.018, 0.18, 1.7, 15]}, "conductivity_over_relaxation_time_by_axis_1e18_per_ohm_m_s": {"best conducting": {"300 K": [0.061, 0.6, 5.8, 40], "600 K": [0.047, 0.46, 4.5, 37], "900 K": [0.038, 0.38, 3.8, 34]}, "second": {"300 K": [0.03, 0.3, 2.8, 11], "600 K": [0.019, 0.19, 1.8, 11], "900 K": [0.014, 0.14, 1.3, 11]}, "third": {"300 K": [0.00032, 0.0033, 0.044, 1.5], "600 K": [0.00088, 0.0089, 0.094, 1.2], "900 K": [0.00093, 0.0093, 0.094, 0.94]}}, "fermi_level_below_the_valence_band_top_eV": {"300 K": [-0.12, -0.06, 0.01, 0.13], "600 K": [-0.29, -0.17, -0.05, 0.11], "900 K": [-0.5, -0.32, -0.14, 0.07]}, "conductivity_mass_in_electron_masses": {"300 K": [0.93, 0.93, 0.98, 1.6], "600 K": [1.3, 1.3, 1.3, 1.7], "900 K": [1.6, 1.6, 1.6, 1.9]}, "seebeck_mass_in_electron_masses": {"300 K": [1.8, 1.8, 1.8, 2.8], "600 K": [2.2, 2.2, 2.2, 2.8], "900 K": [2.5, 2.5, 2.5, 2.7]}, "highest_power_factor_over_relaxation_time_1e10_W_per_m_K2_s": {"300 K": 11, "600 K": 33, "900 K": 51}, "doping_at_that_power_factor_per_cm3": {"300 K": 1e+21, "600 K": 1e+21, "900 K": 1e+21}, "seebeck_coefficient_at_that_power_factor_microvolt_per_K": {"300 K": 80, "600 K": 142, "900 K": 183}, "with_a_coefficient_of_at_least_100_microvolt_per_K": {"highest_power_factor_over_relaxation_time_1e10_W_per_m_K2_s": {"300 K": 9.6}, "doping_at_that_power_factor_per_cm3": {"300 K": 1e+20}, "seebeck_coefficient_at_that_power_factor_microvolt_per_K": {"300 K": 161}}, "gap_of_these_bands_eV": 3.73}, "structure": {"cell": {"a": 5.421, "b": 3.504, "c": 6.452, "beta": 97.38}, "sites": [["Y", "2e", 0.1443, 0.25, 0.2687], ["C", "2e", 0.3517, 0.25, 0.8318], ["N", "2e", 0.1381, 0.25, 0.8803], ["N", "2e", 0.5595, 0.25, 0.7831], ["F", "2e", 0.8346, 0.25, 0.4867]], "relaxed_in": "r²SCAN", "starting_structure": "a calculated one from the Alexandria database"}, "ground_state": {"method": "r²SCAN", "program": "dft", "energy_above_hull_meV_per_atom": 12, "magnetic_order": "none"}, "notes_on_the_results": {"notes": ["The bands have a gap of 3.73 eV, against a gap of 3.73 eV without spin–orbit coupling.", "Within 0.3 eV of their top, the valence bands have maxima at the zone-boundary point k = (0.5, 0, −0.5) (one valley) and at a point near k = (0.5, 0.07, −0.47) (2 valleys, 0.12 eV lower). Here k is in the reciprocal axes of the conventional cell. Valleys with a barrier of under 15 meV between them count as one.", "The values without an axis are for grains of all orientations side by side. In so low a symmetry the axes are the conductivity's principal ones, which are found anew at each doping and temperature. It can conduct under 5% as well along the third as it does at best, so the coefficient there is of little use.", "The highest power factor is sought among the dopings of 10¹⁷ to 10²¹ per cm³ that give the coefficient the carriers' own sign, and leave the Fermi level within 0.5 eV of the gap. At 300, 600 and 900 K it is still rising at one of those limits. At 300 K its coefficient is under 100 μV/K in size, so the carriers' own conduction of heat would leave a poor thermoelectric."]}, "run_times": {"this_property": ["r²SCAN+SOC single point with band energies, 3 runs (10 atoms, 80 k-points): from 11 s (bands at 189 k-points) to 15 s (bands at 185 k-points) on 16 vCPUs, summing to 41 s.", "BoltzTraP2, band interpolation and Boltzmann transport (10 atoms, 6 bands, 434 irreducible k-points): 9 s on 4 vCPUs (AMD EPYC).", "BoltzTraP2, band interpolation and search for valleys (10 atoms, 6 bands, 434 irreducible k-points): 6 s on 4 vCPUs (AMD EPYC).", "Together these used 12 vCPU-minutes."]}}